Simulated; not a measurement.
{"formula": "Sn7GeO16", "space_group": "Immm", "property": "a calculation that gave no result", "of": {"calculation": "a search for hops in a learned potential", "settings": {"ion": "Sn", "by": "interstitial"}}, "method": {"name": "a search for hops in a learned potential, for the crystal as relaxed in r²SCAN", "program": "UPET 0.3.1, and the DFT code"}, "notes": ["The remaining notes are on the crystal's structure and ground state.", "The gap of an oxide of Zn, Cd, In or tetravalent Sn in r²SCAN is often half the real one."], "structure": {"cell": {"a": 6.671, "b": 6.682, "c": 12.634}, "sites": [["Sn", "2a", 0, 0, 0], ["Sn", "4i", 0, 0, 0.2544], ["Sn", "4j", 0.5, 0, 0.1233], ["Sn", "4j", 0.5, 0, 0.3765], ["Ge", "2c", 0.5, 0.5, 0], ["O", "4e", 0.3035, 0, 0], ["O", "4f", 0.2051, 0.5, 0], ["O", "8l", 0, 0.1872, 0.3849], ["O", "8l", 0, 0.1944, 0.1268], ["O", "8m", 0.3064, 0, 0.2491]], "relaxed_in": "r²SCAN", "starting_structure": "an ordered model of a disordered alloy, made by putting other elements into a structure from the Materials Project or the Crystallography Open Database and relaxing it with the learned potential PET-OMat"}, "ground_state": {"method": "r²SCAN", "program": "dft", "energy_above_hull_meV_per_atom": 20, "magnetic_order": "none"}, "notes_on_the_results": {"notes": ["No barrier is given for interstitial Sn, since the search in the learned potential failed to reach the saddle of a hop that may decide the barrier, and a second search, in PET-OMat, gave no sound path either. So DFT had no sound path to calculate. The search ran in the learned potential PET-MAD, in a supercell of 96 atoms that repeats every 9.4 Å, with the crystal's lattice held. The interstitial and its saddles were then relaxed again in a cell of 288 atoms (13.4 Å), whose energies are given. The potential has no notion of charge. The interstitial is at (0.41, 0.35, 0.00), with 4 O at 1.98 to 2.14 Å and 1 Ge at 2.42 Å (1 atom of Ge has moved 1.2 Å). Energies are counted from the interstitial's lowest form. The lowest hops are one of 1.25 Å along a, with its saddle at 1.66 eV; one in which 2 atoms move together, by 3.57 and 3.57 Å, at 2.71 eV in the smaller cell; another in which 2 atoms move together, by 3.57 and 3.57 Å, at 3.23 eV (4.52 in the smaller cell); one in which 2 atoms move together, by 5.14 and 3.57 Å, at 5.01 eV in the smaller cell. A saddle that is given only for the smaller cell couldn't be followed into the larger. Of 33 candidate hops, 4 were followed to a saddle. As the potential relaxes them, without DFT, the hops that it followed to a saddle cross the crystal along a at 2.71 eV, which fails a check and may be far off. That figure doesn't count as a value. Halfway along, and roughly relaxed by the potential in the smaller cell, one hop whose saddle wasn't reached lies at 1.77 eV. The search broke down there, so that is no result. Its band had its highest image at 66.18 eV when given up, which is no result either. The search was then repeated with PET-OMat as the potential. As the potential relaxes them, without DFT, the hops that it followed to a saddle cross the crystal along a at 1.36 eV, which fails a check and may be far off. That figure doesn't count as a value. Halfway along, and roughly relaxed by the potential in the smaller cell, one hop whose saddle wasn't reached lies at 1.18 eV. The search broke down there, so that is no result. Its band had its highest image at 20.84 eV when given up, which is no result either. Every barrier, place, length and energy here, but the perfect crystal's, comes from structures that the learned potential relaxed and DFT didn't. Fixed settings of the search for hops, unless a run says otherwise: BFGS relaxes the defect's forms to 0.015 eV/Å or for 150 steps, whichever comes first. A band starts with 5 to 9 images between its ends, and has springs of 1 eV/Å² and the improved tangent. FIRE moves it to 0.3 eV/Å or for 25 steps, and then, with its top image climbing and looser limits for the others, to 0.04 eV/Å or for 80 steps. A band that passes a resting place is split there. A top image that hasn't settled is then moved on its own, by BFGS. A hop is given up if its ends relax to other places, if over 0.12 eV/Å is left on its top image, or if an atom jumps over 2.2 Å between images. In a larger cell BFGS relaxes each form and saddle to 0.01 eV/Å or for 110 steps, with a saddle kept from moving along its band. Any band still running 120 minutes into the search is stopped, and so is any relaxation at 180 minutes. Within one search, any second potential only recalculates the energies, with no atom moved, and its figures aren't given here."]}, "run_times": {"this_calculation": ["The learned potential PET-MAD, relaxations and nudged elastic bands for an interstitial's hops (97 atoms, at least 4 paths, minima and saddles relaxed again with 289 atoms): 2.0 h on 16 vCPUs (Intel Xeon).", "The learned potential PET-OMat, relaxations and nudged elastic bands for an interstitial's hops (97 atoms, at least 6 paths, minima and saddles relaxed again with 289 atoms): 2.1 h on 16 vCPUs (Intel Xeon).", "Together these used 66 vCPU-hours."]}}